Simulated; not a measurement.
{"formula": "SrZn2P2", "space_group": "P-3m1", "property": "relaxed structure and formation energy", "method": {"name": "r²SCAN", "program": "dft", "known_error": "On compounds other than oxides and halides in our tests, it missed measured formation enthalpies by 0.06 eV per atom and volumes by 1.6% on average. Its competing phases and elements may have used any of our builds. Put on one zero, their energies agreed within 0.13 meV per atom in nine of ten, but about one magnetic run in fifty ended in another state."}, "notes": ["A learned potential took the relaxation's first steps, and DFT finished it. No distortion of lower symmetry was looked for, except any that an order of spins or orbitals brings, so the crystal may be unstable against one.", "The hull is built from a list of measured and predicted phases of these elements, in the same method. Most of those were relaxed by a learned potential and then loosely by DFT, which in a few left the potential's cell as it was.", "The formation energy is relative to fcc Sr (ferromagnetic in r²SCAN, unlike the real metal; the moments lower that metal by about 8 meV per Sr atom), hcp Zn and black P (measured enthalpies usually start from red P or else from white P, which lies higher)."], "structure": {"cell": {"a": 4.08, "c": 7.103}, "sites": [["Sr", "1a", 0, 0, 0], ["Zn", "2d", "1/3", "2/3", 0.3708], ["P", "2d", "1/3", "2/3", 0.7243]], "relaxed_in": "r²SCAN", "before_relaxation": {"source": "a calculated one from the Materials Project", "space_group": "P-3m1", "cell": {"a": 4.081, "c": 7.097}, "sites": [["Sr", "1a", 0, 0, 0], ["Zn", "2d", "1/3", "2/3", 0.3697], ["P", "2d", "1/3", "2/3", 0.7243]]}}, "values": {"formation_energy_eV_per_atom": -0.838, "energy_above_hull_meV_per_atom": 0, "cohesive_energy_eV_per_atom": 3.14, "band_gap_eV": 1.09, "gap_is_direct": false, "least_direct_gap_eV": 1.27, "density_g_per_cm3": 4.55, "volume_Å3_per_atom": 20.48, "magnetic_order": "none", "dimensions_of_bonding": 3, "is_polar": false, "nearest_neighbours_Å": {"Zn–P": 2.45, "Sr–P": 3.06}, "neighbours": {"Sr": "6 P at 3.06 Å [SrP₆ octahedron, angles 84 to 96°]", "Zn": "4 P (3 at 2.45 and 1 at 2.51 Å) and 3 Zn at 2.99 Å [ZnP₄ tetrahedron, angles 106 to 113°]", "P": "4 Zn (3 at 2.45 and 1 at 2.51 Å) and 3 Sr at 3.06 Å"}, "shortest_distances_of_other_pairs_Å": {"Sr–Zn": 3.53}, "lowest_mixture_of_other_formulas": [{"formula": "Sr2Zn2P3", "space_group": "C2/m", "share_of_atoms": 0.688, "formation_energy_eV_per_atom": -0.954, "structure_is_by_analogy": true}, {"formula": "Zn3P2", "space_group": "P4_2/nmc", "share_of_atoms": 0.263, "formation_energy_eV_per_atom": -0.277, "structure_is_from": "the Materials Project"}, {"formula": "Sr4Zn51", "space_group": "R-3", "share_of_atoms": 0.049, "formation_energy_eV_per_atom": -0.219, "structure_is_from": "the Materials Project"}], "energy_above_that_mixture_meV_per_atom": -98}, "measured": ["The measured least direct gap is 1.81 eV, at 298 K, by photoluminescence, on a film (Pike et al., Chemistry of Materials, 2025).", "The measured optical gap is 1.7 eV, an indirect gap, at an unstated temperature, from a diffuse-reflectance Tauc plot, on a powder, taken here to be of the form with space group P-3m1 (Katsube and Nose, High Temperature Materials and Processes, 2022).", "Measured: band gap 1.7 eV (powder, diffuse reflectance).", "Measured: smallest direct gap 1.89 eV (powder, diffuse reflectance)."], "notes_on_the_results": {"notes": ["Through its 6 P, Sr shares edges with 6 Sr and 6 Zn, and corners with 12 Zn. Through its 4 P, Zn shares edges with 3 Sr and 3 Zn, and corners with 6 Sr and 6 Zn (Zn–P–Zn 113°).", "Learned potentials relaxed some other structures of this formula and put them higher, and DFT didn't calculate them. The nearest is in space group I4/mmm, and is estimated to lie about 85 meV per atom higher.", "The relaxed crystal is itself among the listed phases, one from the Materials Project, and the Materials Project or the COD lists a sample in its space group.", "No moments survive from a start with parallel spins.", "The band gap is indirect, from Γ to M. The least direct gap lies at Γ.", "At its size, the gap in r²SCAN is typically 20 to 40% too narrow, by our tests, and can be under half the real one."]}, "run_times": {"relaxation_and_ground_state": ["r²SCAN single point, 2 runs (5 atoms): 5 s (144 k-points, spin-polarised) and 6 s (450 k-points) on 4 vCPUs (Intel Xeon).", "r²SCAN relaxation (5 atoms, 144 k-points, 5 steps): 4 s on 4 vCPUs (AMD EPYC 9R45).", "r²SCAN single point with band energies, 2 runs (5 atoms, 144 k-points): 4 s (bands at 70 k-points) and 5 s (bands at 8 k-points) on 4 vCPUs (Intel Xeon 6975P-C).", "Together these used 96 vCPU-seconds."]}}